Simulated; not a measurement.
{"formula": "AgCu(BF4)2", "space_group": "P-3m1", "property": "Seebeck coefficient against doping and temperature", "of": {"carriers": "holes"}, "method": {"name": "Boltzmann equation at a constant relaxation time, on HSE06's bands with spin–orbit coupling, as our own script fitted them to its levels and r²SCAN's", "program": "The DFT code and BoltzTraP2 26.3.1", "known_error": "In our only tests with gaps over 1 eV in r²SCAN, on three oxides and TiCoSb, whose gaps reach 2.2 eV, it fell short of all 14 measured coefficients, typically by a third."}, "notes": ["BoltzTraP2 interpolated the bands from 59 k-points that symmetry leaves distinct, and misses further points near the edges by about 1 meV.", "Each mass is that of one parabolic band with as many holes and the same conductivity or Seebeck coefficient.", "The values without an axis are for grains of all orientations side by side.", "While one sign of carrier conducts, the coefficient depends on how the relaxation time changes with energy, and not on its length. The second set of values has scattering in proportion to the density of states, which in doped crystals missed measurements by more, nearly always falling short, and sometimes had the wrong sign.", "Doping only moves the Fermi level in the static crystal's bands, which is crude at 10²¹ per cm³. Phonon drag and polarons are left out, and whether the crystal can be so doped or so heated isn't calculated.", "The remaining notes are on the crystal's structure and ground state.", "r²SCAN puts Cu's and Ag's filled d levels too high, so such a compound's gap is typically 1 to 2 eV too narrow, and can close."], "caution": "Some of these results are doubtful; see the notes after them.", "values": {"net_doping_per_cm3": [1e+18, 1e+19, 1e+20, 1e+21], "seebeck_coefficient_microvolt_per_K": {"300 K": [859, 660, 462, 260], "600 K": [877, 679, 481, 280], "900 K": [909, 711, 512, 313]}, "seebeck_coefficient_with_scattering_by_density_of_states_microvolt_per_K": {"300 K": [873, 675, 476, 276], "600 K": [899, 704, 505, 306], "900 K": [959, 761, 562, 365]}, "seebeck_coefficient_by_axis_microvolt_per_K": {"a": {"300 K": [854, 656, 457, 256], "600 K": [875, 677, 479, 278], "900 K": [911, 712, 514, 315]}, "c": {"300 K": [912, 713, 514, 313], "600 K": [896, 697, 498, 297], "900 K": [896, 697, 498, 298]}}, "conductivity_over_relaxation_time_1e18_per_ohm_m_s": {"300 K": [2.6e-05, 0.00026, 0.0026, 0.025], "600 K": [1.3e-05, 0.00013, 0.0013, 0.012], "900 K": [9.3e-06, 9.3e-05, 0.00093, 0.009]}, "conductivity_over_relaxation_time_by_axis_1e18_per_ohm_m_s": {"a": {"300 K": [3.6e-05, 0.00036, 0.0036, 0.034], "600 K": [1.7e-05, 0.00017, 0.0017, 0.017], "900 K": [1.2e-05, 0.00012, 0.0012, 0.012]}, "c": {"300 K": [6.3e-06, 6.3e-05, 0.00063, 0.0063], "600 K": [4.2e-06, 4.2e-05, 0.00042, 0.0041], "900 K": [3e-06, 3e-05, 0.0003, 0.003]}}, "fermi_level_below_the_valence_band_top_eV": {"300 K": [-0.25, -0.19, -0.13, -0.07], "600 K": [-0.51, -0.39, -0.27, -0.15], "900 K": [-0.77, -0.59, -0.41, -0.23]}, "conductivity_mass_in_electron_masses": {"300 K": [1100, 1100, 1100, 1100], "600 K": [2200, 2200, 2200, 2300], "900 K": [3000, 3000, 3000, 3100]}, "seebeck_mass_in_electron_masses": {"300 K": [17, 17, 17, 16], "600 K": [9.7, 9.8, 9.8, 9.3], "900 K": [8.3, 8.3, 8.3, 8.1]}, "highest_power_factor_over_relaxation_time_1e10_W_per_m_K2_s": {"300 K": 0.17, "600 K": 0.098, "900 K": 0.088}, "doping_at_that_power_factor_per_cm3": {"300 K": 1e+21, "600 K": 1e+21, "900 K": 1e+21}, "seebeck_coefficient_at_that_power_factor_microvolt_per_K": {"300 K": 260, "600 K": 280, "900 K": 313}, "gap_of_these_bands_eV": 3.28}, "structure": {"cell": {"a": 5.101, "c": 7.027}, "sites": [["Ag", "1a", 0, 0, 0], ["Cu", "1b", 0, 0, 0.5], ["B", "2d", "1/3", "2/3", 0.2135], ["F", "2d", "1/3", "2/3", 0.0163], ["F", "6i", 0.1833, 0.8167, 0.2811]], "relaxed_in": "r²SCAN", "starting_structure": "a calculated one from the Alexandria database"}, "ground_state": {"method": "r²SCAN", "program": "dft", "energy_above_hull_meV_per_atom": 65, "magnetic_order": "none"}, "notes_on_the_results": {"notes": ["The holes are so heavy that they may hop rather than move in bands, which the calculation assumes.", "The bands are r²SCAN's, corrected by a fit to HSE06's own levels at 37 k-points. Near the edges the fit misses a point that is left out of it by about 1 meV, on average.", "The bands have a gap of 3.28 eV, against a gap of 1.13 eV in r²SCAN with spin–orbit coupling.", "Within 0.3 eV of their top, the valence bands have maxima at M (one valley), at Γ (one valley, 0.03 eV lower) and at K (one valley, 0.24 eV lower). Valleys with a barrier of under 15 meV between them count as one.", "The highest power factor is sought among the dopings of 10¹⁷ to 10²¹ per cm³ that give the coefficient the carriers' own sign, and leave the Fermi level within 0.5 eV of the gap. At 300, 600 and 900 K it is still rising at one of those limits."]}, "run_times": {"this_property": ["r²SCAN+SOC single point with band energies, 3 runs (12 atoms, 72 k-points): from 7 s (bands at 38 k-points) to 12 s (bands at 58 k-points) on 16 vCPUs (Intel Xeon), summing to 27 s.", "r²SCAN+SOC single point with band energies, 2 runs (12 atoms, 72 k-points): 15 s (bands at 3 k-points) and 16 s (bands at 4 k-points) on 4 vCPUs (Intel Xeon).", "Gaussian-process model of a hybrid's correction to the bands, 3 runs: 1 to 2 s each on 4 vCPUs (Intel Xeon), summing to 4 s.", "HSE06+SOC single point with band energies, 2 runs (12 atoms, 36 k-points, light settings): 62 s (bands at 12 k-points) and 83 s (bands at 18 k-points) on 16 vCPUs (Intel Xeon).", "BoltzTraP2, band interpolation and Boltzmann transport (12 atoms, 6 bands, 59 irreducible k-points): 7 s on 4 vCPUs (Intel Xeon).", "BoltzTraP2, band interpolation and search for valleys (12 atoms, 6 bands, 59 irreducible k-points): 3 s on 4 vCPUs (Intel Xeon).", "Together these used 49 vCPU-minutes."]}}